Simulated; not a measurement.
{"formula": "SrReH9", "space_group": "P6_3/mmc", "property": "relaxed structure and formation energy", "method": {"name": "r²SCAN", "program": "dft", "known_error": "On compounds other than oxides and halides in our tests, it missed measured formation enthalpies by 0.06 eV per atom and volumes by 1.6% on average. Its competing phases and elements may have used any of our builds. Put on one zero, their energies agreed within 0.13 meV per atom in nine of ten, but about one magnetic run in fifty ended in another state."}, "notes": ["A learned potential took the relaxation's first steps, and DFT finished it. No distortion of lower symmetry was looked for, except any that an order of spins or orbitals brings, so the crystal may be unstable against one.", "The values with spin–orbit coupling rest on a further run, with no atom moved. All the others leave it out.", "The hull is built from a list of measured and predicted phases of these elements, in the same method. Most of those were relaxed by a learned potential and then loosely by DFT, which in a few left the potential's cell as it was.", "In our tests the cohesive energies of 22 transition metals missed by 0.4 eV per atom on average, and a compound carries its elements' errors in proportion.", "The formation energy leaves out zero-point energy, which matters with so much hydrogen.", "A label such as H1 counts that element's sites, in the structure's order.", "The formation energy is relative to fcc Sr (ferromagnetic in r²SCAN, unlike the real metal; the moments lower that metal by about 8 meV per Sr atom), hcp Re and H₂ molecules.", "Our list of phases has no other structure of this formula, so none was compared.", "The gap in r²SCAN is typically 20 to 30% too narrow, by our tests.", "With spin–orbit coupling a gap in r²SCAN is usually too narrow, so it needn't be nearer the real one than the gap without."], "values": {"formation_energy_eV_per_atom": -0.321, "energy_above_hull_meV_per_atom": 0, "cohesive_energy_eV_per_atom": 3.08, "band_gap_eV": 4.15, "gap_is_direct": true, "least_direct_gap_eV": 4.15, "density_g_per_cm3": 4.7, "volume_Å3_per_atom": 9.09, "magnetic_order": "none", "formation_energy_with_spin_orbit_eV_per_atom": -0.313, "band_gap_with_spin_orbit_eV": 3.88, "least_direct_gap_with_spin_orbit_eV": 3.88, "dimensions_of_bonding": 3, "is_polar": false, "nearest_neighbours_Å": {"Re–H": 1.65, "Sr–H": 2.62}, "neighbours": {"Sr": "18 H (6 at 2.62 and 12 at 2.75 Å)", "Re": "9 H (3 at 1.65 and 6 at 1.70 Å) [ReH₉ tricapped trigonal prism]", "H1": "1 Re at 1.65 Å and 2 Sr at 2.62 Å", "H2": "1 Re at 1.70 Å and 2 Sr at 2.75 Å"}, "shortest_distances_of_other_pairs_Å": {"Sr–Re": 3.7}, "lowest_mixture_of_other_formulas": [{"formula": "H2", "share_of_atoms": 0.545}, {"formula": "Sr2ReH6", "space_group": "Fm-3m", "share_of_atoms": 0.409, "formation_energy_eV_per_atom": -0.468, "structure_is_by_analogy": true}, {"formula": "Re", "share_of_atoms": 0.045}], "energy_above_that_mixture_meV_per_atom": -130}, "structure": {"cell": {"a": 5.006, "c": 9.219}, "sites": [["Sr", "2a", 0, 0, 0], ["Re", "2c", "1/3", "2/3", 0.25], ["H", "6h", 0.1426, 0.2852, 0.25], ["H", "12k", 0.4724, 0.9448, 0.1203]], "relaxed_in": "r²SCAN", "before_relaxation": {"source": "a guess, made by putting other elements into another crystal's structure, and relaxing or resizing it with learned potentials", "space_group": "P6_3/mmc", "cell": {"a": 4.933, "c": 9.246}, "sites": [["Sr", "2a", 0, 0, 0], ["Re", "2c", "1/3", "2/3", 0.25], ["H", "6h", 0.1393, 0.2786, 0.25], ["H", "12k", 0.4751, 0.9502, 0.1215]]}}, "notes_on_the_results": {"notes": ["Through its 18 H, Sr shares faces with 2 Sr and 6 Re, and edges with 6 Sr. Through its 9 H, Re shares faces with 6 Sr.", "The relaxed crystal is itself among the listed phases, one built by analogy with a form of BaReH₉.", "No moments survive from a start with parallel spins.", "The band gap is direct, at Γ."]}, "run_times": {"relaxation_and_ground_state": ["The learned potential PET-MAD, first guess at the structure, which DFT may not use (22 atoms): 10 s on 4 vCPUs (Intel Xeon).", "r²SCAN single point, 3 runs (22 atoms): from 8 s (48 k-points) to 16 s (75 k-points, spin-polarised) on 4 vCPUs (Intel Xeon), summing to 39 s.", "r²SCAN relaxation (22 atoms, 75 k-points, 6 steps): 13 s on 4 vCPUs (Intel Xeon).", "r²SCAN single point with band energies (22 atoms, 75 k-points, bands at 48 k-points): 4 s on 16 vCPUs (Intel Xeon).", "r²SCAN single point with band energies (22 atoms, 75 k-points, bands at 3 k-points): 7 s on 4 vCPUs (Intel Xeon).", "r²SCAN+SOC single point with band energies, 2 runs (22 atoms, 48 k-points): 4 s (with a search for the band edges over many further k-points) and 6 s (bands at 9 k-points) on 16 vCPUs (Intel Xeon).", "Together these used 8.3 vCPU-minutes."]}}